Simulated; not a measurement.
{"formula": "K3UGe2O8", "space_group": "P-3m1", "property": "orbital make-up of the electronic states", "method": {"name": "r²SCAN+U (U = 1 eV on uranium), with Löwdin's projections of the states", "program": "dft", "known_error": "We haven't tested it with a U on an f shell, and without a U another choice of orbitals often changes a share by 10 to 60% of itself, and typically moves a centre by 0.1 eV, or by 0.3 for an early metal's d and 0.7 for a metal's p."}, "notes": ["The DFT code projects the states on free atoms' orbitals, made orthogonal by Löwdin's method, and our own script averages over energy, so counts and shares are approximate.", "A shell's centre is the mean energy of the middle 80% of its filled states, over all its element's atoms, and its marks are the means around their 10% and 90% points. Its count includes its share of the bonds, so a formally empty shell has one too.", "What a shell has below the lowest energy that is counted, as in the 2s bands of N, O and F, is left out, so its count can be short.", "Energies are from the valence-band top, and states are counted down to −12 eV, or −17 for K 3p and Ge 4s. A shell may have gaps between its marks, so its centre is a mean and needn't be a level. Weight in a distant band can pull a mark far out, and the centre too.", "The U lowers the filled states of the shell that it acts on and raises the empty ones, so these figures depend on its size.", "In reality the 5f states of U are much changed by spin–orbit coupling and by correlation, which are left out, so their figures are only a rough guide.", "The shares of the highest filled and the lowest empty state are means over any states that are degenerate with them. Those within 0.3 eV can differ, since a flatter band nearby can outweigh that state.", "The rest of the states lies in shells that aren't named, such as most elements' outer s, or in no orbital, as between the atoms. Most metals' empty p shells aren't projected on, so their neighbours' counts and shares take in part of that weight.", "The d shell of U is wide enough to take in part of the neighbours' states, so its weight in the filled states can be too high.", "The remaining notes are on the crystal's structure and ground state.", "The ground state's moments on uranium are the spins alone, without the orbital moments that spin–orbit coupling brings. The real moments on uranium, and their order, may be quite different, or they may vanish.", "In our tests on UO₂, CeO₂ and CeF₃, the gap in r²SCAN+U was about 1 to 3 eV too narrow (against the measured gaps in Chen and Kaltsoyannis, J. Phys. Chem. C 126, 11426, 2022; Lukens et al., Chemical Science, 2023; and Itoh et al., Journal of Luminescence, 2009).", "With spin–orbit coupling a gap in r²SCAN+U is usually too narrow, so it needn't be nearer the real one than the gap without.", "r²SCAN+U can choose the wrong magnetic order, or give one to a crystal that really has none."], "caution": "The crystal's structure or ground state is in some doubt; see the notes after the results.", "structure": {"cell": {"a": 5.838, "c": 7.615}, "sites": [["K", "1a", 0, 0, 0], ["K", "2d", "1/3", "2/3", 0.3063], ["U", "1b", 0, 0, 0.5], ["Ge", "2d", "1/3", "2/3", 0.7638], ["O", "2d", "1/3", "2/3", 0.9835], ["O", "6i", 0.1729, 0.8271, 0.6631]], "relaxed_in": "r²SCAN+U (U = 1 eV on uranium)", "starting_structure": "a calculated one from the Alexandria database"}, "values": {"filled_shells": {"K 3p": {"electrons_per_atom": 6.0, "centre_eV": -12.05, "lower_mark_eV": -12.2, "upper_mark_eV": -11.9}, "U 6d": {"electrons_per_atom": 1.7, "centre_eV": -3.77, "lower_mark_eV": -6.3, "upper_mark_eV": -2.6}, "U 5f": {"electrons_per_atom": 2.5, "centre_eV": -1.59, "lower_mark_eV": -4.1, "upper_mark_eV": -0.1}, "Ge 4s": {"electrons_per_atom": 0.6, "centre_eV": -7.13, "lower_mark_eV": -12.9, "upper_mark_eV": -4.5}, "Ge 4p": {"electrons_per_atom": 1.0, "centre_eV": -3.85, "lower_mark_eV": -5.5, "upper_mark_eV": -1.3}, "O 2p": {"electrons_per_atom": 4.9, "centre_eV": -2.42, "lower_mark_eV": -5.1, "upper_mark_eV": -0.5}}, "shares_within_0.3_eV_of_the_valence_band_top_percent": {"O 2p": 72, "U 5f": 25, "Ge 4p": 2, "the rest": 2}, "shares_within_0.3_eV_of_the_conduction_band_bottom_percent": {"U 5f": 80, "O 2p": 9, "Ge 4s": 3, "Ge 4p": 1, "the rest": 7}, "shares_of_the_highest_filled_state_percent": {"O 2p": 93, "U 5f": 4, "Ge 4p": 2, "the rest": 2}, "shares_of_the_lowest_empty_state_percent": {"U 5f": 82, "O 2p": 7, "Ge 4s": 4, "Ge 4p": 1, "the rest": 7}}, "ground_state": {"method": "r²SCAN+U", "program": "dft", "energy_above_hull_meV_per_atom": 51, "magnetic_order": "antiferromagnetic", "kind_of_order_is_decided_in_this_method": false}, "notes_on_the_results": {"notes": ["The highest energy at which K 3p holds most of the states is −11.89 eV, and the next band begins 4.05 eV above that.", "The remaining notes are on the crystal's structure and ground state.", "The magnetic order is undecided, since the lowest states are too close to rank with confidence.", "The gap depends on the order: in r²SCAN+U and on the same k-points, another state, with a net moment of 1.0 μB per formula unit, has a gap that is 0.09 eV narrower.", "The electrons with a U may settle in several states, and this is the lowest that a search found in this cell."]}, "run_times": {"this_property": ["r²SCAN+U single point with density of states (28 atoms, 60 k-points, 480-point k-mesh for the density of states, spin-polarised): 6.0 min on 16 vCPUs (Intel Xeon)."]}}